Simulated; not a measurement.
{"material": "amorphous Ga₂₀S₄₄Se₃₆", "nominal_atomic_percent": {"Ga": 20.0, "S": 44.0, "Se": 36.0}, "how_its_cells_were_made": "A learned potential (a NEP) cooled 6 melts of about 100 atoms (starting temperature 1200 K) at 0.7 K/ps, under 0.3 GPa, and another, PET-MAD, annealed them. VASP, in r²SCAN+rVV10 without spin, then relaxed each glass's atoms and volume at 0 K. The melts were cooled under a load, which was chosen to bring six trial glasses near their measured densities. So fast a quench leaves more disorder than a real glass has, and the composition may really crystallise or unmix.", "cell": "Number 3 of 6. One cell's values scatter about the glass's.", "atoms_in_the_cell": {"Ga": 20, "S": 44, "Se": 36}, "structure": {"method": "A learned potential's quench, last relaxed in r²SCAN+rVV10 by our DFT code.", "cubic_cell_side_angstrom": 13.784, "positions_angstrom": {"Ga": [[8.45, 9.74, 11.12], [11.04, 7.73, 9.35], [3.8, 2.84, 5.65], [10.74, 5.45, 5.63], [6.87, 4.36, 0.37], [11.75, 13.65, 1.3], [9.26, 6.25, 12.15], [5.47, 2.39, 2.76], [6.89, 1.0, 12.9], [9.23, 11.31, 2.2], [8.25, 1.43, 2.2], [11.54, 0.92, 7.09], [13.11, 6.66, 3.23], [7.68, 7.1, 5.31], [12.39, 8.51, 6.14], [9.75, 12.67, 12.5], [7.63, 13.56, 10.03], [13.65, 12.48, 8.47], [8.58, 4.3, 3.38], [3.8, 2.89, 12.65]], "S": [[6.09, 3.12, 12.31], [13.73, 6.68, 7.08], [10.89, 4.75, 11.47], [2.68, 4.52, 0.01], [8.56, 9.36, 4.94], [7.37, 2.43, 4.12], [5.1, 4.35, 1.75], [2.14, 12.3, 8.35], [2.69, 12.96, 10.21], [5.63, 3.78, 6.64], [6.29, 0.63, 1.35], [8.95, 1.67, 10.21], [9.8, 2.43, 6.86], [4.54, 10.2, 10.78], [3.97, 1.36, 4.01], [12.66, 4.97, 6.95], [8.88, 5.9, 6.8], [12.14, 2.03, 0.62], [7.65, 6.43, 13.64], [8.3, 2.16, 8.23], [4.96, 8.87, 6.81], [9.24, 11.8, 10.43], [11.11, 12.65, 6.23], [8.11, 11.74, 0.19], [7.75, 6.32, 3.24], [0.32, 1.96, 1.08], [5.98, 13.33, 11.49], [7.44, 8.94, 9.25], [13.41, 4.36, 3.26], [8.84, 3.42, 1.18], [3.29, 0.84, 13.66], [0.33, 9.55, 5.14], [10.58, 8.42, 1.51], [5.41, 7.27, 5.6], [12.76, 1.93, 5.3], [13.42, 13.01, 2.81], [0.88, 1.32, 5.38], [9.18, 1.03, 12.84], [13.07, 12.04, 6.3], [11.18, 10.22, 2.41], [4.8, 4.26, 8.45], [10.65, 3.86, 4.09], [2.73, 4.81, 4.93], [11.31, 7.35, 4.5]], "Se": [[5.98, 11.93, 5.28], [3.01, 5.63, 8.14], [1.74, 8.14, 12.99], [1.17, 0.63, 13.27], [10.73, 9.28, 7.63], [1.23, 7.61, 4.44], [7.51, 9.68, 13.35], [10.42, 8.35, 11.6], [2.97, 12.26, 2.53], [12.68, 0.76, 9.14], [7.48, 9.91, 3.15], [0.74, 4.72, 12.66], [0.64, 9.3, 10.13], [1.74, 3.82, 3.29], [12.82, 10.96, 10.2], [3.46, 7.66, 9.15], [2.17, 7.86, 1.56], [3.31, 6.92, 11.61], [10.4, 5.23, 9.33], [0.67, 2.88, 11.2], [5.07, 8.7, 12.2], [6.54, 6.93, 9.35], [9.87, 13.57, 2.92], [8.04, 5.34, 10.15], [0.89, 11.9, 1.43], [2.62, 11.24, 11.57], [4.27, 10.86, 1.2], [4.28, 8.72, 2.13], [11.93, 12.23, 13.2], [12.47, 7.44, 1.01], [1.95, 2.18, 7.11], [2.85, 2.79, 10.43], [3.99, 10.42, 5.69], [13.45, 7.2, 9.53], [7.59, 11.05, 6.51], [7.17, 0.27, 7.71]]}}, "density": {"method": "The volume that VASP's r²SCAN+rVV10 gave after the learned potential's quench.", "known_error": "It was about 4% under the measured density in 32 chalcogenide glasses and films.", "g_per_cm3": 3.58}, "thermal_conductivity": {"method": "Calculated by the harmonic theory of Allen and Feldman, in r²SCAN+rVV10 without spin, by our plane-wave PAW DFT code. That relaxed the cell's atoms again at its volume, to 0.003 eV/Å, and found its force constants by perturbation theory, at 420 eV and Γ. They were interpolated to 4×4×4 wavevectors. The long-ranged forces of the Born charges are left out in this cell, and the levels there are smeared by 0.05 eV. A mode's diffusivity sums its couplings to the others by the heat flux, and we gave that sum's delta function a Gaussian's standard deviation of 0.5 meV, which is four spacings of the lower half of the modes. The modes have Bose–Einstein statistics, and the structure is frozen at every temperature. Anharmonicity, the long free paths of sound waves, any electrons' heat and a film's interfaces are left out.", "known_error": "It usually reads low, and it failed its check on changes. For about 35 chalcogenide glasses and films at room temperature, it gave a median of about 0.75 of the measured value, and 0.6 to 1.15 for eight in ten. Most bulk selenides read about 0.7, as did Ge₂Sb₂Te₅, the best-measured film, while one laboratory's films and two Te-rich glasses mostly read high. It followed the changes among bulk Ge–Ga–Se glasses, but among like tellurides it did worse than assuming none. Other temperatures are unchecked, and many such glasses soften or crystallise below 600 K.", "at_300_k_w_per_m_k": 0.163, "along_x_y_and_z_at_300_k_w_per_m_k": [0.156, 0.166, 0.168], "by_temperature_w_per_m_k": {"100 K": 0.143, "150 K": 0.154, "200 K": 0.159, "250 K": 0.162, "300 K": 0.163, "400 K": 0.165, "500 K": 0.165, "600 K": 0.166}, "notes_on_the_results": {"cautions": ["Its response to a field was very uneven, or off by over 10% by the program's estimate, so it was run again without the field."]}}, "run_times": ["r²SCAN+rVV10 relaxation, perturbation theory with a field and Allen–Feldman sums in our DFT code (100 atoms): 2,652 s on 16 vCPUs (AMD EPYC).", "r²SCAN+rVV10 relaxation, perturbation theory and Allen–Feldman sums in our DFT code (100 atoms): 2,112 s on 16 vCPUs (AMD EPYC)."]}